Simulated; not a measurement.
{"formula": "C14H12N2O4S", "space_group": "P2_1", "property": "refractive index and optical absorption", "method": {"name": "r²SCAN+rVV10 by independent particles, moved to HSE06's gap, without excitons, local fields, phonons or spin–orbit coupling", "program": "dft", "known_error": "In our tests on three crystals of molecules or rare-gas atoms the refractive index was 6 to 9% too high, partly because their relaxed cells are denser than the measured ones."}, "notes": ["Local fields, which are strong in a molecule or a molecular ion, would lower the index most along its bonds, and can halve the birefringence, though they hardly changed a carbonate's.", "The onsets rest on HSE06's gap, which is too narrow in such crystals, and leave out excitons, which lower a real edge and so take back much of that error, or reverse it. In our two tests, that gap lay 0.3 and 0.4 eV above the measured edge of absorption.", "The remaining notes are on the crystal's structure and ground state.", "In a crystal of molecules, the gap in r²SCAN+rVV10 was typically 35 to 45% narrower than by G₀W₀ in our tests."], "structure": {"cell": {"a": 6.658, "b": 7.257, "c": 13.542, "beta": 96.06}, "sites": [["C", "2a", 0.0291, 0, 0.0175], ["C", "2a", 0.1718, 0.1995, 0.6422], ["C", "2a", 0.1979, 0.3865, 0.661], ["C", "2a", 0.203, 0.9227, 0.082], ["C", "2a", 0.2041, 0.0778, 0.7212], ["C", "2a", 0.2486, 0.9713, 0.1881], ["C", "2a", 0.2479, 0.4577, 0.7551], ["C", "2a", 0.2646, 0.1478, 0.8156], ["C", "2a", 0.2667, 0.829, 0.2576], ["C", "2a", 0.2724, 0.1537, 0.2199], ["C", "2a", 0.2849, 0.336, 0.8338], ["C", "2a", 0.3069, 0.868, 0.3583], ["C", "2a", 0.3144, 0.1925, 0.3204], ["C", "2a", 0.3314, 0.0499, 0.3897], ["H", "2a", 0.0433, 0.4132, 0.0409], ["H", "2a", 0.0655, 0.6015, 0.9513], ["H", "2a", 0.124, 0.1514, 0.568], ["H", "2a", 0.1846, 0.9311, 0.7093], ["H", "2a", 0.2486, 0.7848, 0.0625], ["H", "2a", 0.2499, 0.6871, 0.2325], ["H", "2a", 0.2645, 0.2636, 0.1655], ["H", "2a", 0.2648, 0.6042, 0.7665], ["H", "2a", 0.3176, 0.7568, 0.4121], ["H", "2a", 0.3341, 0.3339, 0.3452], ["H", "2a", 0.3327, 0.3871, 0.9078], ["H", "2a", 0.3656, 0.081, 0.468], ["O", "2a", 0.1692, 0.4484, 0.4932], ["O", "2a", 0.1718, 0.68, 0.594], ["O", "2a", 0.2703, 0.8094, 0.8801], ["O", "2a", 0.4415, 0.5126, 0.0635], ["N", "2a", 0.1769, 0.5145, 0.5769], ["N", "2a", 0.2341, 0.0683, 0.007], ["S", "2a", 0.3442, 0.9897, 0.9108]], "relaxed_in": "r²SCAN+rVV10", "starting_structure": "a measured one from the Crystallography Open Database"}, "values": {"refractive_index_at_long_wavelengths": 1.79, "electronic_permittivity": 3.19, "refractive_index_at_589_nm": 1.84, "refractive_index_at_589_nm_by_polarisation": {"at 6° from a": 1.58, "along b": 1.93, "nearly perpendicular to the ab plane": 1.99}, "birefringence_at_long_wavelengths": 0.356, "birefringence_at_589_nm": 0.409, "abbe_number": 19, "onset_of_direct_absorption_at_1_per_μm_eV": 3.24, "onset_above_band_gap_eV": 0.07, "onset_of_direct_absorption_at_10_per_μm_eV": 4.22, "direct_absorption_at_589_nm_per_μm": 0, "efficiency_of_an_ideal_solar_cell_0.5_μm_thick_by_direct_absorption_percent": 2.1}, "ground_state": {"method": "r²SCAN+rVV10", "program": "dft", "energy_above_hull_meV_per_atom": 372, "magnetic_order": "none"}, "notes_on_the_results": {"notes": ["Every transition is moved up by 0.79 eV, which makes the least direct gap 3.19 eV, as in HSE06. That is also its band gap, to within 0.02 eV.", "The transition across r²SCAN+rVV10's least direct gap, at Γ, is forbidden or nearly so: its Kane energy 2|p|²/m is under 0.01 eV. The first transition at that point whose mean Kane energy is 1 eV or more lies 1.31 eV higher.", "Some polarisation reaches 1 per μm at 3.19 eV, and at 3.29 eV all of them do, a spread of 0.10 eV. The first polarisation lies along b and the last nearly perpendicular to the bc plane, 90° apart.", "Up to 10 eV, the mean ε₂, smoothed by 0.1 eV, has peaks of 0.37 at 3.5 eV, 2.1 at 4.6 eV, 2.7 at 5.4 eV and 6.3 at 6.2 eV.", "Sunlight (AM1.5G) offers 1.1 mA/cm² above the band gap of 3.17 eV, of which a film 500 nm thick on a mirror, with no reflection at its front, absorbs 0.8. With only the radiative loss of a perfect absorber with that gap, a film's efficiency would be 2.1%."]}, "run_times": {"this_property": ["HSE06 single point with band energies (66 atoms, 18 k-points, bands at 6 k-points): 83 s on 32 vCPUs (Intel Xeon).", "r²SCAN+rVV10 single point with independent-particle optics (66 atoms, 24 k-points, 266 bands, k·p interpolation between the k-points): 41 s on 16 vCPUs (AMD EPYC).", "r²SCAN+rVV10 single point with independent-particle optics (66 atoms, 24 k-points, 1 k-point for the optics, 85 empty bands): 45 s on 16 vCPUs (AMD EPYC).", "Together these used 67 vCPU-minutes."]}}